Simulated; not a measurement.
{"formula": "LiClO4", "space_group": "Pnma", "property": "relaxed structure and ground state", "method": {"name": "r²SCAN", "program": "dft", "in_general": "The crystal is relaxed with density functional theory in a plane-wave PAW code, using r²SCAN, a meta-GGA functional, with spin. DFT starts from a learned potential's guess (PET-MAD or PET-OMat) where that lies near the starting structure, and from the starting structure too where the guess goes far. A few collinear magnetic orders are tried wherever a moment survives, and the relaxation keeps the starting symmetry unless such an order lowers it. All this is at 0 K, for perfectly ordered crystals, without zero-point energy, spin–orbit coupling, a Hubbard U or long-range dispersion forces."}, "values": {"volume_Å3_per_atom": 11.79, "density_g_per_cm3": 2.5, "formation_energy_eV_per_atom": -0.646, "cohesive_energy_eV_per_atom": 3.02, "band_gap_eV": 7.0, "least_direct_gap_eV": 7.04, "magnetic_order": "none"}, "structure": {"cell": {"a": 8.653, "b": 6.776, "c": 4.826}, "sites": [["Li", "4a", 0, 0, 0], ["Cl", "4c", 0.1823, 0.25, 0.4642], ["O", "4c", 0.1301, 0.25, 0.7487], ["O", "4c", 0.3508, 0.25, 0.4545], ["O", "8d", 0.128, 0.0746, 0.3274]], "relaxed_in": "r²SCAN", "starting_structure": "a measured one from the Crystallography Open Database", "before_relaxation": {"space_group": "Pnma", "cell": {"a": 8.657, "b": 6.913, "c": 4.832}, "sites": [["Li", "4a", 0, 0, 0], ["Cl", "4c", 0.1826, 0.25, 0.4581], ["O", "4c", 0.129, 0.25, 0.7395], ["O", "4c", 0.3499, 0.25, 0.4533], ["O", "8d", 0.1291, 0.0793, 0.3211]]}}, "measured": ["Measured at an unlisted temperature: a = 8.657 Å, b = 6.913 Å and c = 4.832 Å (Wickleder, Zeitschrift für anorganische und allgemeine Chemie 629, 1466, 2003; COD 1536552). The relaxed volume is 2.1% smaller. In the measured cell, the relaxed fractional coordinates put every atom within 0.05 Å of its measured place."], "notes_on_the_results": {"notes": ["Relaxed LiClO₄: space group Pnma, 24 atoms in the primitive cell, 11.79 Å³ per atom, 2.50 g/cm³", "Neighbours: Li has 6 O (2 at 1.99, 2 at 2.14 and 2 at 2.37 Å) [LiO₆ octahedron, uneven bonds, angles 77 to 103°]. Cl has 4 O (2 at 1.44, 1 at 1.45 and 1 at 1.46 Å). O1 has 1 Cl at 1.45 Å and 2 Li at 2.37 Å. O2 has 1 Cl at 1.46 Å and 2 Li at 2.14 Å. O3 has 1 Cl at 1.44 Å and 1 Li at 1.99 Å. The shortest Li–Li distance is 3.39 Å.", "Formation energy: −0.646 eV per atom, from bcc Li (space group Im-3m), Cl₂ molecules and O₂ molecules.", "Cohesive energy: 3.02 eV per atom, from free atoms. The elements' own are Li 1.58, Cl 1.30, O 2.84. The calculated values leave out spin–orbit coupling, which lowers the cohesive energy of this crystal by 0.01 eV per atom, to 3.01. That estimate has only the changes in the elements' own cohesive energies.", "Magnetism: no moments survive from a start with parallel spins.", "Band gap (r²SCAN): 7.00 eV, indirect, from the zone-boundary point k = (0, 0.5, 0) to Γ. The least direct gap is 7.04 eV, at Γ. Here k is in the reciprocal axes of the conventional cell."]}, "run_times": {"this_calculation": ["The learned potential PET-MAD, first guess at the structure, which DFT may not use (24 atoms): 15 s on 4 vCPUs (AMD EPYC).", "r²SCAN single point (24 atoms, 36 k-points, spin-polarised): 18 s on 4 vCPUs (AMD EPYC).", "r²SCAN single point (24 atoms, 144 k-points): 7 s on 16 vCPUs (AMD EPYC).", "r²SCAN relaxation (24 atoms, 36 k-points, 6 steps): 9 s on 16 vCPUs (AMD EPYC).", "r²SCAN single point with band energies (24 atoms, 36 k-points, bands at 69 k-points): 15 s on 16 vCPUs (AMD EPYC).", "r²SCAN single point with band energies (24 atoms, 36 k-points, bands at 16 k-points): 13 s on 4 vCPUs (AMD EPYC).", "Together these used 11 vCPU-minutes."]}}